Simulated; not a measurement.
{"formula": "Ag3Mg2SbO6", "space_group": "P3_112", "property": "relaxed structure and formation energy", "method": {"name": "r²SCAN", "program": "dft", "known_error": "On oxides and halides in our tests, it missed measured formation enthalpies by 0.07 eV per atom and volumes by 1% on average. Its competing phases and elements may have used any of our builds. Put on one zero, their energies agreed within 0.13 meV per atom in nine of ten, but about one magnetic run in fifty ended in another state."}, "notes": ["A learned potential took the relaxation's first steps, and DFT finished it. No distortion of lower symmetry was looked for, except any that an order of spins or orbitals brings, so the crystal may be unstable against one.", "The values with spin–orbit coupling rest on a further run, with no atom moved. All the others leave it out.", "The hull is built from a list of measured and predicted phases of these elements, in the same method. Most of those were relaxed by a learned potential and then loosely by DFT, which in a few left the potential's cell as it was.", "In our tests the cohesive energies of 22 transition metals missed by 0.4 eV per atom on average, and a compound carries its elements' errors in proportion.", "A label such as Ag1 counts that element's sites, in the structure's order.", "The formation energy is relative to fcc Ag, hcp Mg, rhombohedral Sb and O₂ molecules.", "Our list of phases has no other structure of this formula, so none was compared.", "r²SCAN puts Cu's and Ag's filled d levels too high, so such a compound's gap is typically 0.8 to 1.5 eV too narrow, and can close."], "values": {"formation_energy_eV_per_atom": -1.616, "energy_above_hull_meV_per_atom": 0, "cohesive_energy_eV_per_atom": 4.25, "band_gap_eV": 1.45, "gap_is_direct": true, "least_direct_gap_eV": 1.45, "density_g_per_cm3": 6.32, "volume_Å3_per_atom": 12.91, "magnetic_order": "none", "formation_energy_with_spin_orbit_eV_per_atom": -1.612, "band_gap_with_spin_orbit_eV": 1.44, "least_direct_gap_with_spin_orbit_eV": 1.44, "dimensions_of_bonding": 3, "is_polar": false, "nearest_neighbours_Å": {"Sb–O": 1.99, "Ag–O": 2.09, "Mg–O": 2.09}, "neighbours": {"Ag1, Ag2 and Ag3": "2 O at 2.09 Å (178 to 180° apart) and 6 Ag at 3.02 to 3.13 Å", "Mg1 and Mg2": "6 O at 2.09 to 2.10 Å [MgO₆ octahedron, angles 79 to 98°]", "Sb": "6 O (2 at 1.99 and 4 at 2.00 Å) [SbO₆ octahedron, angles 84 to 96°]", "O1, O2 and O3": "1 Sb at 1.99 to 2.00 Å, 2 Mg at 2.09 to 2.10 Å and 1 Ag at 2.09 Å"}, "shortest_distances_of_other_pairs_Å": {"Mg–Mg": 3.09, "Mg–Sb": 3.09, "Ag–Sb": 3.58, "Ag–Mg": 3.59}, "lowest_mixture_of_other_formulas": [{"formula": "Ag5MgSbO6", "space_group": "P-31c", "share_of_atoms": 0.65, "formation_energy_eV_per_atom": -1.028, "structure_is_by_analogy": true}, {"formula": "Mg4Sb2O9", "space_group": "P-3c1", "share_of_atoms": 0.25, "formation_energy_eV_per_atom": -2.375, "structure_is_from": "Alexandria"}, {"formula": "MgO", "space_group": "Fm-3m", "share_of_atoms": 0.1, "formation_energy_eV_per_atom": -2.973, "structure_is_from": "the Materials Project"}], "energy_above_that_mixture_meV_per_atom": -57}, "structure": {"cell": {"a": 5.356, "c": 18.71}, "sites": [["Ag", "3a", 0.107, 0.893, "1/3"], ["Ag", "3a", 0.4441, 0.5559, "1/3"], ["Ag", "3a", 0.7813, 0.2187, "1/3"], ["Mg", "3b", 0.4451, 0.5549, "5/6"], ["Mg", "3b", 0.7784, 0.2216, "5/6"], ["Sb", "3b", 0.1118, 0.8882, "5/6"], ["O", "6c", 0.0957, 0.2079, 0.5549], ["O", "6c", 0.1118, 0.5424, 0.1117], ["O", "6c", 0.4314, 0.2074, 0.8883]], "relaxed_in": "r²SCAN", "before_relaxation": {"source": "a guess, made by putting other elements into another crystal's structure, and relaxing or resizing it with learned potentials", "space_group": "P3_112", "cell": {"a": 5.371, "c": 18.701}, "sites": [["Ag", "3a", 0.1073, 0.8927, "1/3"], ["Ag", "3a", 0.4448, 0.5552, "1/3"], ["Ag", "3a", 0.7821, 0.2179, "1/3"], ["Mg", "3b", 0.4438, 0.5562, "5/6"], ["Mg", "3b", 0.7772, 0.2228, "5/6"], ["Sb", "3b", 0.1106, 0.8894, "5/6"], ["O", "6c", 0.0988, 0.2104, 0.5546], ["O", "6c", 0.1101, 0.5408, 0.1119], ["O", "6c", 0.431, 0.2092, 0.8881]]}}, "notes_on_the_results": {"notes": ["Through its 6 O, each Mg shares edges with 3 Mg and 3 Sb. Through its 6 O, Sb shares edges with 6 Mg. That count leaves out Ag.", "The relaxed crystal is itself among the listed phases, one built by analogy with a form of Ag₃Co₂SbO₆.", "No moments survive from a start with parallel spins.", "The band gap is direct, at Γ. The valence bands are as high at M, to within 0.01 eV."]}, "run_times": {"relaxation_and_ground_state": ["The learned potential PET-MAD, first guess at the structure, which DFT may not use (36 atoms): 13 s on 4 vCPUs (AMD EPYC).", "r²SCAN single point, 2 runs (36 atoms): 19 s (98 k-points) and 23 s (48 k-points, spin-polarised) on 16 vCPUs (AMD EPYC).", "r²SCAN single point (36 atoms, 32 k-points): 27 s on 4 vCPUs (AMD EPYC).", "r²SCAN relaxation (36 atoms, 48 k-points, 5 steps): 18 s on 16 vCPUs (AMD EPYC).", "r²SCAN single point with band energies, 2 runs (36 atoms, 48 k-points): 21 s (bands at 17 k-points) and 28 s (bands at 39 k-points) on 16 vCPUs (AMD EPYC).", "r²SCAN+SOC single point with band energies (36 atoms, 32 k-points, bands at 10 k-points): 43 s on 16 vCPUs (AMD EPYC).", "Together these used 43 vCPU-minutes."]}}